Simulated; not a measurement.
{"formula": "AgPdF4", "space_group": "P2_1/c", "property": "dielectric response", "method": {"name": "PBEsol+U (U = 3.5 eV on Pd) perturbation theory, at 0 K, in its magnetic order", "program": "dft", "known_error": "In our tests of PBEsol on magnetic insulators, nearly all with a U, the electronic permittivity was typically 17% above the measured one (17 crystals, whose mean errors ran from 5 to 40%), and the static one typically 15% off, mostly too high, and at worst by about 43% (19, many measured at room temperature), but no tested crystal had a moment on a 4d or 5d metal."}, "notes": ["The remaining notes are on the crystal's structure and ground state.", "r²SCAN can choose the wrong magnetic order, or give one to a crystal that really has none."], "caution": "Some of these results are doubtful; see the notes after them.", "values": {"static_permittivity": null, "electronic_permittivity": null, "ionic_permittivity": null, "refractive_index": null, "principal_refractive_indices": null, "birefringence": null, "reflectance_below_the_gap": null, "electronic_polarisability_Å3_per_formula_unit": null, "static_permittivity_tensor": null, "electronic_permittivity_tensor": null, "born_charges_e": null, "infrared_active_frequencies_cm-1": null, "permittivity_that_each_adds": null, "other_optical_frequencies_cm-1": null, "highest_polar_longitudinal_frequency_cm-1": null}, "structure": {"cell": {"a": 5.603, "b": 5.317, "c": 5.481, "beta": 97.32}, "sites": [["Ag", "2a", 0, 0, 0], ["Pd", "2d", 0.5, 0, 0.5], ["F", "4e", 0.1868, 0.1507, 0.3917], ["F", "4e", 0.3689, 0.8068, 0.8085]], "relaxed_in": "r²SCAN", "starting_structure": "a calculated one from the Alexandria database"}, "ground_state": {"method": "r²SCAN", "program": "dft", "energy_above_hull_meV_per_atom": 11, "magnetic_order": "antiferromagnetic"}, "notes_on_the_results": {"notes": ["Those differ slightly, which adds to the error of any difference between the runs, and can by itself fail a check.", "In r²SCAN the gap is under 0.3 eV, so the crystal was relaxed again in PBEsol+U, with a U of 3.5 eV on Pd. These results are for that crystal, and the structure that is given is the one from which it began. The new cell is 1.2% smaller, and its gap on the k-mesh is 0.09 eV.", "The numbers that follow are only as calculated, and are too unsure to count as results. In PBEsol+U the gap is only 0.09 eV, under our limit of 0.1 eV, below which the response to a field may not be converged.", "The k-mesh may be coarse for the vibrations. It wasn't refined further, since a small error in their forces would change the static permittivity by under 4%.", "Electronic permittivity ε∞, with the ions held: 13.43 along b, and from 8.24 to 16.88 in the plane of a and c, with a mean of 12.85. Well below the gap and above the vibrations, the mean gives a refractive index of 3.585, and the birefringence is 1.239. The least direct gap is only 0.09 eV in PBEsol+U, whose gaps are usually too narrow, so the electronic permittivity and the figures that grow with it may be too large. In our tests r²SCAN's ε∞ was 7% above measurement in GaAs, but 29% in Cu₂O, whose band edge has d states.", "Born charges in e, as means over directions: Ag +1.32 (principal values +0.53, +1.10 and +2.35), Pd +2.59 (principal values +1.07, +2.74 and +3.97), F1 −0.92 (principal values −2.53, −0.56 and +0.33), F2 −1.04 (principal values −2.15, −0.52 and −0.44).", "Static permittivity, with the ions free and the cell held: 17.4 along b, and from 12.3 to 31.8 in the plane of a and c, with a mean of 20.5. Of the 7.66 that the ions add to the mean permittivity, 3.25 comes from the vibration at 50 cm⁻¹ (kinetic energy 77% Ag, 12% F and 11% Pd) and 0.69 from that at 259 cm⁻¹ (75% F and 17% Pd). The polar vibrations' mean frequency, weighted by what each adds and taken over inverse squares, is 71 cm⁻¹.", "Optical vibrations at Γ, without the longitudinal shift, run from 37 to 528 cm⁻¹, and number 33. The lowest optical vibration's kinetic energy is 92% Ag, and the highest one's 75% F and 24% Pd. With the field that a long polar wave brings, the highest frequency in any direction is 550 cm⁻¹.", "The remaining notes are on the crystal's structure and ground state.", "The crystal's relaxation moved far from the starting structure.", "Started from a learned potential's guess instead, DFT relaxes the crystal into another form, with space group P2_1/c and 13.39 Å³ per atom, which is 6 meV per atom lower, and which the energy above the hull doesn't count.", "Without a U, the gap in r²SCAN of a compound with moments on an open d shell can be several times too narrow."]}, "run_times": {"this_property": ["PBEsol+U single point, 8 runs (24 atoms, spin-polarised): from 20 s (18 k-points, light settings) to 65 s (32 k-points) on 4 vCPUs (Intel Xeon), summing to 5.5 min.", "PBEsol+U single point (24 atoms, 288 k-points, spin-polarised): 67 s on 16 vCPUs (Intel Xeon).", "PBEsol+U search for the lowest filling of the orbitals, 2 runs (24 atoms, 8 k-points, spin-polarised, light settings): 20 to 37 s each on 4 vCPUs (Intel Xeon).", "PBEsol+U single point, 4 runs (24 atoms, spin-polarised): from 37 s (18 k-points, light settings) to 1.7 min (32 k-points) on 4 vCPUs (Intel Xeon), summing to 3.8 min.", "PBEsol+U relaxation, 2 runs (24 atoms, spin-polarised): 41 s (147 k-points, 2 steps) and 43 s (60 k-points, 8 steps) on 16 vCPUs (Intel Xeon).", "PBEsol+U single point with band energies, 2 runs (24 atoms, 288 k-points, spin-polarised): 45 s (bands at 5 k-points) and 2.3 min (bands at 214 k-points) on 16 vCPUs (Intel Xeon).", "PBEsol+U DFPT Γ-point phonons, permittivity and Born charges with their ground state (24 atoms, 147 k-points, spin-polarised): 84 min on 32 vCPUs (Intel Xeon).", "Together these used 47 vCPU-hours."]}}